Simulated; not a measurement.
{"formula": "K2Hg(CN)4", "space_group": "Fd-3m", "property": "the elastic constants, and the bulk, shear and Young's moduli", "method": {"name": "small strains, starting from the crystal as relaxed in vdW-DF3-opt2", "program": "VASP 6.6.1", "run_in": "vdW-DF3-opt2", "as_run": ["VASP strained the relaxed crystal, in vdW-DF3-opt2."], "in_general": "The cell is strained slightly along each independent direction, its atoms are relaxed, and the elastic constants are read from the stresses, in the ground state's own method and magnetic order. The moduli are Hill's means for a dense polycrystal at 0 K. They say how a perfect crystal gives at first, and nothing of when it yields or breaks. Our DFT code, VASP or ABINIT gives the forces and stresses, and our own scripts fit the constants to them. Outside our DFT code they also relax the atoms, and they correct VASP's stress for its cutoff."}, "notes": ["VASP strained the relaxed crystal, in vdW-DF3-opt2."], "structure": {"origin_choice": 2, "cell": {"a": 12.741}, "sites": [["K", "16c", 0, 0, 0], ["Hg", "8b", 0.375, 0.375, 0.375], ["C", "32e", 0.276, 0.276, 0.276], ["N", "32e", 0.223, 0.223, 0.223]], "relaxed_in": "vdW-DF3-opt2", "starting_structure": "a calculated one from the Materials Project"}, "values": {"bulk_modulus_in_GPa": 18, "shear_modulus_in_GPa": 2, "Young's_modulus_in_GPa": 6}, "notes_on_the_results": {"notes": ["Elastic constants in GPa (atoms relaxed under strains of about 1%): C₁₁ = 22.5, C₁₂ = 15.9, C₄₄ = 1.5.", "A polycrystal, by Hill's mean: bulk modulus 18.1 GPa, shear modulus 2.1 GPa, Young's modulus 6.1 GPa, Poisson's ratio 0.44."]}, "run_times": {"this_calculation": ["The learned potential PET-OMat, finite-difference Hessian to precondition DFT's relaxation, 3 runs (22 atoms): 8 to 10 s each on 4 vCPUs (Intel Xeon), summing to 28 s.", "VASP, vdW-DF3-opt2 relaxation in a fixed cell for the elastic constants, 3 runs (22 atoms, 4×4×4 k-mesh): from 1.9 min (1 step) to 17 min (6 steps) on 32 vCPUs (AMD EPYC), summing to 35 min.", "Together these used 18 vCPU-hours."]}}